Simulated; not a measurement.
{"material": "amorphous Ge₂₃Sb₁₈Te₄₈Se₁₁", "nominal_atomic_percent": {"Ge": 23.0, "Sb": 18.0, "Se": 11.0, "Te": 48.0}, "how_its_cells_were_made": "A learned potential (a NEP) cooled 6 melts of about 100 atoms (starting temperature 1200 K) at 0.7 to 2.1 K/ps, under 0.3 GPa, and another, PET-MAD, annealed them. VASP, in r²SCAN+rVV10 without spin, then relaxed each glass's atoms and volume at 0 K. The melts were cooled under a load, which was chosen to bring six trial glasses near their measured densities. So fast a quench leaves more disorder than a real glass has, and the composition may really crystallise or unmix.", "cell": "Number 1 of 6. One cell's values scatter about the glass's.", "atoms_in_the_cell": {"Ge": 23, "Sb": 18, "Se": 11, "Te": 48}, "structure": {"method": "A learned potential's quench, last relaxed in r²SCAN+rVV10 by our DFT code.", "cubic_cell_side_angstrom": 14.842, "positions_angstrom": {"Ge": [[0.97, 2.87, 3.33], [0.93, 3.32, 8.21], [1.07, 0.63, 4.61], [5.18, 12.0, 2.66], [11.91, 3.94, 7.21], [6.43, 1.01, 2.13], [12.71, 10.18, 4.46], [11.66, 6.8, 14.24], [8.73, 10.89, 12.81], [10.04, 2.35, 9.95], [1.71, 7.3, 4.18], [0.52, 12.62, 0.19], [11.8, 14.43, 0.34], [13.25, 5.69, 2.59], [8.69, 12.9, 1.25], [5.9, 6.25, 6.91], [0.75, 12.91, 3.83], [3.1, 7.23, 12.46], [6.81, 4.98, 10.41], [2.17, 5.01, 0.79], [8.72, 2.01, 6.32], [11.24, 13.91, 11.81], [4.37, 5.03, 2.32]], "Sb": [[0.33, 0.92, 12.22], [9.46, 8.66, 11.38], [5.01, 10.01, 4.78], [8.89, 11.34, 5.16], [4.32, 14.29, 10.94], [12.07, 0.34, 4.77], [5.84, 4.55, 14.42], [1.37, 13.46, 7.85], [8.82, 2.3, 13.43], [13.69, 6.81, 8.85], [12.38, 1.7, 8.76], [5.19, 14.36, 5.7], [2.03, 10.73, 12.54], [5.69, 9.25, 9.13], [12.1, 12.21, 7.81], [10.18, 8.56, 2.14], [7.96, 13.26, 9.2], [5.24, 11.94, 14.79]], "Se": [[13.59, 3.65, 3.83], [7.31, 13.02, 3.42], [12.24, 8.76, 0.58], [9.02, 0.45, 11.03], [14.14, 1.1, 6.3], [8.51, 3.31, 8.32], [13.33, 12.65, 5.11], [10.75, 10.97, 2.95], [13.79, 13.85, 1.57], [0.87, 2.98, 0.96], [14.43, 11.12, 13.42]], "Te": [[2.68, 4.63, 4.41], [11.67, 7.08, 4.19], [12.25, 9.1, 11.26], [6.8, 14.33, 14.59], [4.0, 8.08, 7.06], [1.72, 8.59, 10.69], [9.11, 7.0, 13.65], [10.92, 12.17, 14.0], [6.77, 5.45, 4.67], [14.47, 10.97, 8.88], [2.89, 0.99, 6.57], [5.62, 7.17, 11.63], [3.3, 12.13, 9.41], [3.01, 8.87, 14.5], [11.92, 1.45, 13.38], [13.77, 13.92, 10.56], [8.29, 4.06, 0.86], [7.42, 10.09, 0.13], [3.95, 8.15, 2.92], [2.32, 1.31, 10.24], [6.09, 2.84, 12.15], [4.09, 14.45, 2.96], [6.33, 2.16, 5.25], [6.69, 11.85, 11.38], [14.24, 5.12, 6.61], [11.08, 9.82, 6.69], [10.06, 0.32, 2.1], [13.97, 3.43, 10.3], [2.21, 14.21, 13.83], [9.98, 14.56, 6.8], [0.5, 7.03, 1.69], [10.52, 11.67, 10.12], [2.18, 4.84, 12.99], [7.63, 8.9, 4.44], [4.42, 2.52, 0.97], [9.94, 4.29, 11.71], [4.87, 4.24, 8.44], [2.21, 11.72, 5.73], [10.55, 3.24, 4.94], [11.0, 6.07, 8.43], [7.74, 7.47, 8.34], [13.34, 6.74, 12.33], [2.47, 5.37, 9.15], [1.82, 11.16, 1.9], [5.89, 0.51, 8.86], [14.66, 8.87, 7.09], [6.71, 11.43, 7.29], [12.05, 4.56, 0.63]]}}, "density": {"method": "The volume that VASP's r²SCAN+rVV10 gave after the learned potential's quench.", "known_error": "It was about 4% under the measured density in 32 chalcogenide glasses and films.", "g_per_cm3": 5.51}, "thermal_conductivity": {"method": "Calculated by the harmonic theory of Allen and Feldman, in r²SCAN+rVV10 without spin, by our plane-wave PAW DFT code. That relaxed the cell's atoms again at its volume, to 0.003 eV/Å, and found its force constants by perturbation theory, at 300 eV and Γ. They were interpolated to 4×4×4 wavevectors. The long-ranged forces of the Born charges are left out in this cell, where the filled and empty levels at that k-point, which may be a defect's, lie within 0.5 eV, and the levels there are smeared by 0.05 eV. A mode's diffusivity sums its couplings to the others by the heat flux, and we gave that sum's delta function a Gaussian's standard deviation of 0.3 meV, which is four spacings of the lower half of the modes. The modes have Bose–Einstein statistics, and the structure is frozen at every temperature. Anharmonicity, the long free paths of sound waves, any electrons' heat and a film's interfaces are left out.", "known_error": "It usually reads low, and it failed its check on changes. For about 35 chalcogenide glasses and films at room temperature, it gave a median of about 0.75 of the measured value, and 0.6 to 1.15 for eight in ten. Most bulk selenides read about 0.7, as did Ge₂Sb₂Te₅, the best-measured film, while one laboratory's films and two Te-rich glasses mostly read high. It followed the changes among bulk Ge–Ga–Se glasses, but among like tellurides it did worse than assuming none. Other temperatures are unchecked, and many such glasses soften or crystallise below 600 K.", "cautions": ["Some of these results are doubtful; see the notes after them."], "at_300_k_w_per_m_k": 0.149, "along_x_y_and_z_at_300_k_w_per_m_k": [0.152, 0.143, 0.153], "by_temperature_w_per_m_k": {"100 K": 0.14, "150 K": 0.145, "200 K": 0.148, "250 K": 0.149, "300 K": 0.149, "400 K": 0.15, "500 K": 0.15, "600 K": 0.151}, "notes_on_the_results": {"cautions": ["In this cell, some interpolated modes away from Γ are imaginary, and are left out.", "It had an imaginary mode of 3.6 cm⁻¹ at Γ, and was pushed along that and relaxed again."]}}, "notes_on_the_results": {"remarks": ["3 of the 6 melts showed Bragg peaks at first, and ended amorphous only when cooled again, faster."]}, "run_times": ["r²SCAN+rVV10 relaxation, perturbation theory and Allen–Feldman sums in our DFT code (100 atoms): 6,242 s on 16 vCPUs (AMD EPYC)."]}